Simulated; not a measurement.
{"material": "amorphous Sb₂₄S₅₉Te₁₇", "family": "selector and phase-change alloys", "design": {"base": "S", "second": "Sb", "second_percent": 24, "third": "Te", "third_percent": 17, "fourth": null, "fourth_percent": 0}, "nominal_atomic_percent": {"S": 59.0, "Sb": 24.0, "Te": 17.0}, "method": "A learned potential (a NEP) made 4 melts of about 100 atoms at 1400 K. The DFT code then cooled them on r²SCAN+rVV10's own forces, from 1200 to 300 K at 14 K/ps under 0.3 GPa, at Γ, with large-core PAW datasets, a cutoff of 300 eV, a smearing of 0.15 eV, steps of 7 fs and a loose convergence of the electrons. It then relaxed the atoms and the volume at 0 K, with its usual datasets. The load was chosen to bring six trial glasses near their measured densities when a learned potential cooled them. So fast a quench leaves more disorder than a real glass has, and the composition may really crystallise or unmix. The DFT code calculated the cells in r²SCAN+rVV10 at Γ, without spin. A cell counts as relaxed if no force is over 0.15 eV/Å. A learned potential proposes how the ions follow a strain or a field, and directions in which it slides are pinned. That can leave one cell's modulus a fifth too high. The moduli are Voigt's averages, an upper bound. Neighbours are counted within 0.4 Å of the sum of their covalent radii but not across four-membered rings, and their means are over the atoms. The mean bond length averages each kind of bond's median. The formation energy is from the elements' crystals, in the same build and at the same cutoff but on their own k-meshes, with no correction. The electrons' responses are plain r²SCAN's. ε∞ and the Born charges are by perturbation theory, on a shifted 2×2×2 mesh. The spectrum is the DFT code's, of independent electrons on a 2×2×2 mesh, with the empty bands raised by HSE06's shift. Tauc's line is fitted where α is 100,000 to 400,000 per cm. The index is at 1550 nm, from that spectrum alone. The index leaves out the defects' absorption, below the Tauc gap or under 0.25 eV in r²SCAN. From that cut up to the foot of the range of Tauc's fit, or to 0.2 eV above the cut if that is higher, ε₂ is capped by a curve of Tauc's form, (1 − cut/E)², which is scaled to meet the spectrum there, so that ε₂ falls to zero with no step. That shape is a choice. The index's standard error holds the cut and the cap still. A nearly gapless cell's index can be a fifth from the others'. In plain r²SCAN the mean gap of the cells is 1.15 eV at Γ, but 1.09 eV on the spectrum's mesh, so a gap at Γ can overstate a cell's band gap.", "check_against_measurements": "None of these values has been checked against measurements.", "density_g_per_cm3": {"mean": 3.942, "standard_error": 0.015, "cells": 4}, "youngs_modulus_gpa": null, "refractive_index": {"mean": 2.793, "standard_error": 0.031, "cells": 4}, "static_dielectric_constant": {"mean": 14.975, "standard_error": 0.66, "cells": 4}, "tauc_gap_ev": {"mean": 1.422, "standard_error": 0.065, "cells": 4}, "mean_coordination": {"mean": 2.28, "standard_error": 0.014, "cells": 4}, "mean_bond_length_angstrom": {"mean": 2.448, "standard_error": 0.004, "cells": 4}, "formation_energy_ev_per_atom": {"mean": -0.075, "standard_error": 0.004, "cells": 4}, "reuss_lower_bound_on_youngs_modulus_gpa": null, "neighbours": {"S": {"S": {"number": 0.466, "median_distance_angstrom": 2.056}, "Sb": {"number": 1.182, "median_distance_angstrom": 2.484}, "Te": {"number": 0.364, "median_distance_angstrom": 2.435}}, "Sb": {"S": {"number": 2.906, "median_distance_angstrom": 2.484}, "Te": {"number": 0.146, "median_distance_angstrom": 2.857}}, "Te": {"S": {"number": 1.265, "median_distance_angstrom": 2.435}, "Sb": {"number": 0.206, "median_distance_angstrom": 2.857}, "Te": {"number": 0.647, "median_distance_angstrom": 2.757}}}, "spectrum": {"note": "Near and below the gap it includes the defect states that so fast a quench leaves. There one cell's transition can dominate, and so coarse a mesh can exaggerate it.", "photon_energy_ev": [0.4, 0.9, 1.4, 1.9, 2.4, 2.9, 3.4, 3.9, 4.4], "epsilon_2": [0.0, 0.0, 0.144, 1.551, 4.421, 6.749, 8.322, 9.199, 9.252]}, "each_cells_hse06_gap_between_levels_at_gamma_ev": [1.34, 1.708, 1.77, 1.492], "hse06_shift_of_the_spectrum_ev": 0.473, "each_cells_refractive_index": [2.831, 2.86, 2.742, 2.736], "notes_on_the_results": {"why_null": "Values of youngs_modulus_gpa and reuss_lower_bound_on_youngs_modulus_gpa that aren't known to be sound are left out.", "remarks": ["HSE06's highest filled and lowest empty levels at Γ may be a defect's.", "HSE06's shift is how much further apart it puts the six levels on each side of the gap, on average, than r²SCAN does.", "Tauc's line is fitted to the cells' mean r²SCAN spectrum of independent electrons, raised by HSE06's shift, where α is 100,000 to 400,000 cm⁻¹.", "The cells that have a spectrum have a mean density of 3.942 g/cm³.", "The index depends on the place and the shape of its cut. With a linear ramp from 0.2 eV below the cut to 0.2 eV above it, in place of the cap, it would be 2.795."]}, "run_times": ["melt and quench on a learned NEP in LAMMPS, and an anneal on PET-MAD-S 1.6, of which only 4 hot melts are used here, 6 runs (100 atoms): 1,115 to 1,406 s each on 4 vCPUs (AMD EPYC).", "r²SCAN+rVV10 dynamics in the DFT code, for one of a quench's four stages, 16 runs (100 atoms): 239 to 351 s each on one H100.", "r²SCAN+rVV10 relaxation, 4 runs (100 atoms): 110 to 190 s each on 8 vCPUs (AMD EPYC, Intel Xeon).", "r²SCAN optical spectrum and HSE06 levels in the DFT code, 4 runs (100 atoms): 92 to 191 s each on 16 vCPUs (AMD EPYC, Intel Xeon).", "r²SCAN+rVV10 elastic constants in the DFT code, with the ions' moves proposed by the learned potential PET-MAD-S 1.6, 4 runs (100 atoms): 154 to 348 s each on 16 vCPUs (AMD EPYC, Intel Xeon).", "r²SCAN response to a field in the DFT code, 4 runs (100 atoms): 17 to 26 s each on one H100.", "r²SCAN+rVV10 force constants in the DFT code, along moves proposed by the learned potential PET-MAD-S 1.6, 4 runs (100 atoms): 117 to 207 s each on 16 vCPUs (AMD EPYC, Intel Xeon)."]}